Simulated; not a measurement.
{"material": "Ag(001) on Pb-ended PbTiO₃(100) (tetragonal perovskite structure)", "family": "metal films on oxides and halides", "design": {"metal": "Ag(001)", "substrate": "PbTiO3(100):Pb"}, "interface": "Ag(001) on Pb-ended PbTiO₃(100) (tetragonal perovskite structure)", "metal_structure": "fcc", "model": "A clean film on a clean face, at 0 K. It is strained to a common cell with at least six of its atoms to a layer, and never to a smaller one or a multiple of that, even where the two lattices match, so it usually meets the face at many different sites. The work of adhesion is the work to part them, or twice the metal's surface energy if that is less. The contact angle follows from it by the Young–Dupré equation.", "method": "r²SCAN+rVV10 with PAW at 450 eV, in the DFT code. The learned potential PET-MAD searched for the face's reconstruction and the film's placing, and DFT relaxed the lowest that it found, with the ceramic's lower half held and the film's outer layers rigid. There is no dipole correction. Each material's crystal and surface energy, and an insulator's band edges, were calculated once beforehand, and aren't among this design's timed runs.", "check_against_measurements": {"summary": "The work of adhesion was compared with published wetting, mostly read at second hand (Harding 1970, Ogino 1973, Li 1992, Gladkikh 2015, and others). Nearly all is of liquid drops, whose works were divided by 0.78, the median ratio of the liquids' measured tensions to the calculated surface energies. On 46 pairs, changes were 0.73 J/m² off, against 0.84 for predicting none, but changes of substrate alone were no better than predicting none, and Fe, Co and Ni on silica came out about 1 J/m² too low. So the least change is supported only for a change of metal. A single contact angle, fitted to all pairs, does better, at 0.60. Pairs that reacted in the laboratory were left out, though some are allowed here, such as Ti on MgO. The angle was not scored, and the height and the barrier are unchecked. Three pairs that were found later, on Y₂O₃ and BaTiO₃, were missed by 0.4 to 0.6 J/m², and leave those figures nearly as they are. Only 16 of the listed crystals were compared, so the rest are unchecked, as are films of Sb, Bi and compounds.", "properties": {"work of adhesion": {"bar": "missed, with an error in a change of 0.73 J/m² where at most 0.45 was allowed, and 73% of signs right where 80% were needed", "least_change_taken_as_resolved": "0.8 J/m²"}}, "failed": {"a work of adhesion's change between two substrates": "an error in a change of 0.68 J/m², against a bar of 0.45 and 0.60 for predicting no change"}}, "warnings": ["This face's ending names its highest atoms, or an ionic crystal's highest cation, which needn't make up its whole outer plane.", "There is no Hubbard U, and no spin unless the metal is a magnet, so electrons that pass to the oxide's cations are poorly described.", "There is no spin–orbit coupling, which weakens the bonds of metallic bismuth, and lowers the conduction edge of a compound of lead or bismuth."], "work_of_adhesion_J_per_m2": 0.7, "work_to_part_J_per_m2": 0.7, "work_to_part_before_sides_relax_J_per_m2": 0.74, "work_to_part_by_PET_MAD_J_per_m2": 0.34, "given_back_as_sides_relax_J_per_m2": {"film": 0.02, "ceramic": 0.02}, "contact_angle_degrees": 117, "metal_surface_energy_J_per_m2": 1.29, "ceramic_surface_energy_mean_of_both_faces_J_per_m2": 1.07, "first_layer_above_highest_ceramic_atom_angstrom": 2.7, "first_layer_to_nearest_ceramic_atom": {"Ag–Ti": {"least_angstrom": 4.45, "mean_angstrom": 4.89, "film_atoms": 12, "film_atoms_near_the_least": 5, "near_means_within_angstrom": 0.35}, "Ag–O": {"least_angstrom": 2.55, "mean_angstrom": 3.15, "film_atoms": 12, "film_atoms_near_the_least": 3, "near_means_within_angstrom": 0.35}, "Ag–Pb": {"least_angstrom": 2.92, "mean_angstrom": 3.21, "film_atoms": 12, "film_atoms_near_the_least": 8, "near_means_within_angstrom": 0.35}}, "in_the_top_angstrom_of_a_cell_of_the_bare_face": "1 Pb and 1 O", "area_angstrom2": 98.0, "film_principal_strains": [0.0083, -0.0249], "angle_as_laid_between_film_shortest_in_plane_bond_and_face_shortest_repeat_degrees": 0.0, "k_mesh": [3, 2, 1], "electron_barrier_with_HSE06_edges_eV": 1.35, "ceramic_HSE06_gap_on_its_mesh_eV": 2.93, "barrier_range_over_the_middle_atoms_eV": 0.17, "barrier_definition": "The bulk's HSE06 conduction edge, lined up on the electrostatic potential at the slab's middle atoms, less the slab's r²SCAN+rVV10 Fermi level. The range is the span of those atoms' line-ups. That span is between single sites of a thin, relaxed slab, and isn't the mean's error. In 173 test designs the innermost atoms alone moved the mean by at most about 0.25 eV.", "bulk_HSE06_and_r2SCAN_edges_seconds_on_16_CPUs": 9, "crystals": ["PbTiO₃ is indexed in P4mm, with a = 3.874 Å, c = 4.215 Å, as DFT relaxed it. It started from the Crystallography Open Database's entry 2107521, which PET-MAD relaxed first."], "structure_relaxed_by_PET_MAD": {"cell_angstrom": [[0.0, 8.43, 0.0], [-11.623, 0.0, 0.0], [0.0, 0.0, 29.742]], "elements": ["Ti", "Ti", "Ti", "Ti", "Ti", "Ti", "O", "O", "O", "O", "O", "O", "O", "O", "O", "O", "O", "O", "Pb", "Pb", "Pb", "Pb", "Pb", "Pb", "O", "O", "O", "O", "O", "O", "Ti", "Ti", "Ti", "Ti", "Ti", "Ti", "O", "O", "O", "O", "O", "O", "O", "O", "O", "O", "O", "O", "Pb", "Pb", "Pb", "Pb", "Pb", "Pb", "O", "O", "O", "O", "O", "O", "Ti", "Ti", "Ti", "Ti", "Ti", "Ti", "O", "O", "O", "O", "O", "O", "O", "O", "O", "O", "O", "O", "Pb", "Pb", "Pb", "Pb", "Pb", "Pb", "O", "O", "O", "O", "O", "O", "Ag", "Ag", "Ag", "Ag", "Ag", "Ag", "Ag", "Ag", "Ag", "Ag", "Ag", "Ag", "Ag", "Ag", "Ag", "Ag", "Ag", "Ag", "Ag", "Ag", "Ag", "Ag", "Ag", "Ag", "Ag", "Ag", "Ag", "Ag", "Ag", "Ag", "Ag", "Ag", "Ag", "Ag", "Ag", "Ag", "Ag", "Ag", "Ag", "Ag", "Ag", "Ag", "Ag", "Ag", "Ag", "Ag", "Ag", "Ag"], "positions_angstrom": [[-5.812, 1.942, 5.698], [-5.812, 6.157, 5.698], [-1.937, 1.942, 5.698], [-1.937, 6.157, 5.698], [-9.686, 1.942, 5.698], [-9.686, 6.157, 5.698], [-5.812, 3.693, 5.649], [-5.812, 7.908, 5.649], [-1.938, 3.693, 5.649], [-1.938, 7.908, 5.649], [-9.686, 3.693, 5.649], [-9.686, 7.908, 5.649], [-7.749, 1.622, 5.5], [-7.749, 5.837, 5.5], [-3.875, 1.622, 5.5], [-3.875, 5.837, 5.5], [-0.0, 1.622, 5.5], [-0.0, 5.837, 5.5], [-7.749, 8.373, 7.38], [-7.749, 4.158, 7.38], [-3.874, 8.373, 7.38], [-3.874, 4.158, 7.38], [0.0, 8.373, 7.38], [0.0, 4.158, 7.38], [-5.812, 1.634, 7.504], [-5.812, 5.849, 7.504], [-1.938, 1.634, 7.504], [-1.938, 5.849, 7.504], [-9.686, 1.634, 7.504], [-9.686, 5.849, 7.504], [-5.812, 1.966, 9.474], [-5.812, 6.181, 9.474], [-1.937, 1.966, 9.474], [-1.937, 6.181, 9.474], [-9.686, 1.966, 9.474], [-9.686, 6.181, 9.474], [-5.812, 3.73, 9.474], [-5.812, 7.945, 9.474], [-1.937, 3.73, 9.474], [-1.937, 7.945, 9.474], [-9.686, 3.73, 9.474], [-9.686, 7.945, 9.474], [-7.749, 1.606, 9.474], [-7.749, 5.821, 9.474], [-3.874, 1.606, 9.474], [-3.874, 5.821, 9.474], [0.0, 1.606, 9.474], [0.0, 5.821, 9.474], [-7.747, 0.052, 11.362], [-7.746, 4.24, 11.351], [-3.874, 0.055, 11.368], [-3.874, 4.242, 11.355], [-0.003, 0.053, 11.361], [-0.004, 4.242, 11.351], [-5.81, 1.62, 11.401], [-5.813, 5.799, 11.389], [-1.939, 1.625, 11.406], [-1.934, 5.802, 11.393], [-9.69, 1.627, 11.406], [-9.689, 5.803, 11.395], [-5.815, 1.969, 13.413], [-5.812, 6.207, 13.366], [-1.933, 1.969, 13.422], [-1.935, 6.205, 13.374], [-9.689, 1.976, 13.413], [-9.687, 6.193, 13.374], [-5.81, 3.74, 13.43], [-5.818, 7.975, 13.343], [-1.935, 3.739, 13.449], [-1.925, 7.971, 13.355], [-9.687, 3.745, 13.446], [-9.689, 7.96, 13.361], [-7.757, 1.585, 13.369], [-7.754, 5.808, 13.351], [-3.87, 1.58, 13.389], [-3.869, 5.811, 13.35], [-11.62, 1.586, 13.373], [-11.62, 5.804, 13.354], [-7.754, 0.094, 15.213], [-7.737, 4.414, 15.248], [-3.882, 0.134, 15.257], [-3.88, 4.435, 15.25], [0.004, 0.068, 15.204], [-0.004, 4.408, 15.259], [-5.829, 1.52, 15.257], [-5.818, 5.838, 15.217], [-1.92, 1.516, 15.28], [-1.922, 5.848, 15.245], [-9.691, 1.518, 15.278], [-9.694, 5.84, 15.262], [-18.647, 12.607, 18.141], [-15.757, 12.609, 18.168], [-12.856, 12.584, 18.103], [-21.556, 12.568, 18.088], [-18.597, 9.818, 17.999], [-15.758, 9.819, 18.108], [-12.898, 9.799, 17.873], [-21.528, 9.784, 17.821], [-18.632, 15.409, 18.002], [-15.753, 15.422, 18.047], [-12.871, 15.37, 17.902], [-21.545, 15.342, 17.84], [-20.127, 14.03, 20.102], [-17.207, 14.035, 20.136], [-14.276, 14.033, 20.12], [-11.383, 14.021, 20.084], [-20.127, 11.161, 20.095], [-17.214, 11.195, 20.156], [-14.266, 11.183, 20.132], [-11.383, 11.14, 20.066], [-20.146, 8.387, 20.006], [-17.218, 8.392, 20.109], [-14.242, 8.39, 20.068], [-11.37, 8.375, 19.932], [-18.653, 12.604, 22.205], [-15.748, 12.604, 22.205], [-12.842, 12.604, 22.205], [-21.559, 12.604, 22.205], [-18.653, 9.794, 22.205], [-15.748, 9.794, 22.205], [-12.842, 9.794, 22.205], [-21.559, 9.794, 22.205], [-18.653, 15.414, 22.205], [-15.748, 15.414, 22.205], [-12.842, 15.414, 22.205], [-21.559, 15.414, 22.205], [-20.106, 14.009, 24.242], [-17.2, 14.009, 24.242], [-14.295, 14.009, 24.242], [-11.389, 14.009, 24.242], [-20.106, 11.199, 24.242], [-17.2, 11.199, 24.242], [-14.295, 11.199, 24.242], [-11.389, 11.199, 24.242], [-20.106, 8.389, 24.242], [-17.2, 8.389, 24.242], [-14.295, 8.389, 24.242], [-11.389, 8.389, 24.242]]}, "structure_relaxed_by_DFT": {"cell_angstrom": [[0.0, 8.43, 0.0], [-11.623, 0.0, 0.0], [0.0, 0.0, 29.742]], "elements": ["Ti", "Ti", "Ti", "Ti", "Ti", "Ti", "O", "O", "O", "O", "O", "O", "O", "O", "O", "O", "O", "O", "Pb", "Pb", "Pb", "Pb", "Pb", "Pb", "O", "O", "O", "O", "O", "O", "Ti", "Ti", "Ti", "Ti", "Ti", "Ti", "O", "O", "O", "O", "O", "O", "O", "O", "O", "O", "O", "O", "Pb", "Pb", "Pb", "Pb", "Pb", "Pb", "O", "O", "O", "O", "O", "O", "Ti", "Ti", "Ti", "Ti", "Ti", "Ti", "O", "O", "O", "O", "O", "O", "O", "O", "O", "O", "O", "O", "Pb", "Pb", "Pb", "Pb", "Pb", "Pb", "O", "O", "O", "O", "O", "O", "Ag", "Ag", "Ag", "Ag", "Ag", "Ag", "Ag", "Ag", "Ag", "Ag", "Ag", "Ag", "Ag", "Ag", "Ag", "Ag", "Ag", "Ag", "Ag", "Ag", "Ag", "Ag", "Ag", "Ag", "Ag", "Ag", "Ag", "Ag", "Ag", "Ag", "Ag", "Ag", "Ag", "Ag", "Ag", "Ag", "Ag", "Ag", "Ag", "Ag", "Ag", "Ag", "Ag", "Ag", "Ag", "Ag", "Ag", "Ag"], "positions_angstrom": [[-5.812, 1.942, 5.698], [-5.812, 6.157, 5.698], [-1.937, 1.942, 5.698], [-1.937, 6.157, 5.698], [-9.686, 1.942, 5.698], [-9.686, 6.157, 5.698], [-5.812, 3.693, 5.649], [-5.812, 7.908, 5.649], [-1.938, 3.693, 5.649], [-1.938, 7.908, 5.649], [-9.686, 3.693, 5.649], [-9.686, 7.908, 5.649], [-7.749, 1.622, 5.5], [-7.749, 5.837, 5.5], [-3.875, 1.622, 5.5], [-3.875, 5.837, 5.5], [-0.0, 1.622, 5.5], [-0.0, 5.837, 5.5], [-7.749, 8.373, 7.38], [-7.749, 4.158, 7.38], [-3.874, 8.373, 7.38], [-3.874, 4.158, 7.38], [0.0, 8.373, 7.38], [0.0, 4.158, 7.38], [-5.812, 1.634, 7.504], [-5.812, 5.849, 7.504], [-1.938, 1.634, 7.504], [-1.938, 5.849, 7.504], [-9.686, 1.634, 7.504], [-9.686, 5.849, 7.504], [-5.812, 1.966, 9.474], [-5.812, 6.181, 9.474], [-1.937, 1.966, 9.474], [-1.937, 6.181, 9.474], [-9.686, 1.966, 9.474], [-9.686, 6.181, 9.474], [-5.812, 3.73, 9.474], [-5.812, 7.945, 9.474], [-1.937, 3.73, 9.474], [-1.937, 7.945, 9.474], [-9.686, 3.73, 9.474], [-9.686, 7.945, 9.474], [-7.749, 1.606, 9.474], [-7.749, 5.821, 9.474], [-3.874, 1.606, 9.474], [-3.874, 5.821, 9.474], [0.0, 1.606, 9.474], [0.0, 5.821, 9.474], [-7.748, 0.046, 11.366], [-7.747, 4.244, 11.361], [-3.874, 0.047, 11.37], [-3.875, 4.244, 11.362], [-0.0, 0.046, 11.362], [-0.001, 4.244, 11.36], [-5.811, 1.626, 11.392], [-5.812, 5.813, 11.383], [-1.937, 1.629, 11.396], [-1.936, 5.813, 11.386], [-9.686, 1.631, 11.398], [-9.687, 5.814, 11.388], [-5.813, 1.982, 13.398], [-5.813, 6.21, 13.367], [-1.933, 1.977, 13.404], [-1.934, 6.207, 13.369], [-9.688, 1.976, 13.404], [-9.688, 6.202, 13.372], [-5.812, 3.761, 13.407], [-5.817, 7.984, 13.343], [-1.936, 3.754, 13.419], [-1.927, 7.981, 13.348], [-9.687, 3.752, 13.428], [-9.69, 7.975, 13.351], [-7.755, 1.608, 13.348], [-7.755, 5.824, 13.329], [-3.87, 1.606, 13.354], [-3.871, 5.828, 13.331], [-11.62, 1.608, 13.346], [-11.62, 5.821, 13.327], [-7.738, 0.118, 15.207], [-7.743, 4.408, 15.218], [-3.881, 0.148, 15.23], [-3.876, 4.426, 15.219], [-0.002, 0.086, 15.189], [-0.003, 4.393, 15.219], [-5.82, 1.558, 15.242], [-5.819, 5.852, 15.219], [-1.92, 1.546, 15.265], [-1.921, 5.852, 15.236], [-9.693, 1.537, 15.277], [-9.695, 5.85, 15.254], [-18.646, 12.596, 18.089], [-15.749, 12.592, 18.113], [-12.846, 12.6, 18.05], [-21.555, 12.604, 18.027], [-18.616, 9.805, 17.987], [-15.772, 9.799, 18.057], [-12.908, 9.815, 17.868], [-21.536, 9.819, 17.81], [-18.634, 15.399, 17.957], [-15.756, 15.406, 18.0], [-12.868, 15.387, 17.886], [-21.546, 15.382, 17.841], [-20.12, 14.028, 20.038], [-17.206, 14.02, 20.064], [-14.279, 14.021, 20.053], [-11.383, 14.034, 20.024], [-20.131, 11.172, 20.034], [-17.212, 11.184, 20.086], [-14.269, 11.177, 20.062], [-11.381, 11.165, 20.006], [-20.146, 8.386, 19.964], [-17.219, 8.376, 20.051], [-14.261, 8.379, 20.015], [-11.382, 8.393, 19.914], [-18.653, 12.6, 22.115], [-15.748, 12.6, 22.115], [-12.842, 12.6, 22.115], [-21.559, 12.6, 22.115], [-18.653, 9.79, 22.115], [-15.748, 9.79, 22.115], [-12.842, 9.79, 22.115], [-21.559, 9.79, 22.115], [-18.653, 15.41, 22.115], [-15.748, 15.41, 22.115], [-12.842, 15.41, 22.115], [-21.559, 15.41, 22.115], [-20.106, 14.005, 24.152], [-17.2, 14.005, 24.152], [-14.295, 14.005, 24.152], [-11.389, 14.005, 24.152], [-20.106, 11.195, 24.152], [-17.2, 11.195, 24.152], [-14.295, 11.195, 24.152], [-11.389, 11.195, 24.152], [-20.106, 8.385, 24.152], [-17.2, 8.385, 24.152], [-14.295, 8.385, 24.152], [-11.389, 8.385, 24.152]]}, "run_times": ["search of a film's placings with PET-MAD (138 atoms): 74 s on 16 vCPUs (AMD EPYC).", "r²SCAN+rVV10 relaxation of a slab, 5 runs (48 to 138 atoms): 41 to 317 s each on 16 vCPUs (AMD EPYC).", "r²SCAN+rVV10 levels of a slab (138 atoms): 134 s on 16 vCPUs (AMD EPYC)."]}